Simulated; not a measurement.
{"formula": "Co2Ni9Ga", "space_group": "P4/mmm", "property": "magnetic ground state among collinear orders", "method": {"name": "r²SCAN", "program": "dft", "known_error": "On metals of V to Ni other than oxides and halides in our tests, it told rightly whether a magnet has a net moment or is an antiferromagnet in 82 of 96, made strong magnets' net moments 14% too large on average, and gave moments to 13 of 22 that have no magnetic order. Its competing phases and elements may have used any of our builds. Put on one zero, their energies agreed within 0.13 meV per atom in nine of ten, but about one magnetic run in fifty ended in another state."}, "notes": ["The moments are spins alone, and a site's is that within a sphere whose radius is about 0.4 of its atom's shortest bond.", "A label such as Ni1 counts that element's sites, in the structure's order.", "Moments that are too large can reverse the polarisation's sign, as they do in iron.", "r²SCAN puts the magnetic metals Cr, Fe and Co too low in energy beside many of their compounds, so one that has been made can seem unstable, most of all where that element is among its competing phases.", "In our tests r²SCAN made most magnetic metals' net moments too large, a few by over half. A weak moment can be several times too large, and even a large one may not be real."], "caution": "Some of these results are doubtful; see the notes after them.", "values": {"magnetic_order": "ferromagnetic", "kind_of_order_is_decided_in_this_method": true, "net_moment_μB_per_formula_unit": 9.68, "magnetisation_T": 0.87, "site_moments_μB": {"Co": 2.08, "Ni1": 0.47, "Ni2": 0.82, "Ni3": 0.84, "Ni4": 0.63}, "spin_polarisation_at_fermi_level_percent": -63, "list_of_orders": [{"order": "parallel spins", "energy_meV_per_magnetic_atom": 0}, {"order": "parallel spins with another filling of the orbitals", "energy_meV_per_magnetic_atom": 6.8}, {"order": "spins opposed in none of the Co–Ni3 pairs at 2.47 Å, none of the Co–Co pairs at 3.49 Å, none of the Ni3–Ni3 pairs at 3.51 Å and all of the Co–Co pairs at 7.08 Å", "energy_meV_per_magnetic_atom": 11.7}]}, "structure": {"cell": {"a": 3.49, "c": 10.623}, "sites": [["Co", "2g", 0, 0, 0.3332], ["Ni", "1c", 0.5, 0.5, 0], ["Ni", "2e", 0, 0.5, 0.5], ["Ni", "2h", 0.5, 0.5, 0.335], ["Ni", "4i", 0, 0.5, 0.1706], ["Ga", "1a", 0, 0, 0]], "relaxed_in": "r²SCAN", "starting_structure": "a calculated one from the Alexandria database"}, "ground_state": {"method": "r²SCAN", "program": "dft", "energy_above_hull_meV_per_atom": 18}, "notes_on_the_results": {"notes": ["By their coarse meshes of k-points, the list's energies can be several meV off.", "The polarisation is averaged over about 0.1 eV, and is negative since it favours the minority spin.", "This is the lowest state found from 25 collinear starts. The list's distances and energies, per magnetic atom, are from rougher runs with fewer k-points, on the structure relaxed from parallel spins. With the two compared states relaxed and with the full k-points, the best other state lies 11.0 meV per magnetic atom higher. The list leaves out further states, from +34 up. The atoms that count as magnetic here are all of the Co and 8/9 of the Ni."]}}